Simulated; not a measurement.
{"formula": "MnCrO4", "space_group": "Cmcm", "property": "orbital make-up of the electronic states", "method": {"name": "r²SCAN+U (U = 1.7 eV on Mn and 1 eV on Cr), with Löwdin's projections of the states", "program": "our DFT code", "known_error": "In our tests on eleven compounds of Cr to Ni, VASP's U, which acts on other orbitals than our DFT code's, gave the d states 1 to 9 points more of the valence edge, in one made the lowest empty state another band's, and moved the d states' centre up by up to 0.4 eV and the anion's p down by up to 0.6 in the five where those were compared, while another choice of orbitals often changes a share by 10 to 60% of itself."}, "notes": ["Our DFT code projects the states on free atoms' orbitals, made orthogonal by Löwdin's method, and our own script averages over energy, so counts and shares are approximate.", "A shell's centre is the mean energy of the middle 80% of its filled states, over all its element's atoms, and its marks are the means around their 10% and 90% points. Its count includes its share of the bonds, so a formally empty shell has one too.", "What a shell has below the lowest energy that is counted, as in the 2s bands of N, O and F, is left out, so its count can be short.", "Energies are from the valence-band top, and states are counted down to −12 eV. A shell may have gaps between its marks, so its centre is a mean and needn't be a level. Weight in a distant band can pull a mark far out, and the centre too.", "The U lowers the filled states of the shell that it acts on and raises the empty ones, so these figures depend on its size.", "The shares of the highest filled and the lowest empty state are means over any states that are degenerate with them. Those within 0.3 eV can differ, since a flatter band nearby can outweigh that state.", "The rest of the states lies in shells that aren't named, such as most elements' outer s, or in no orbital, as between the atoms. Most metals' empty p shells aren't projected on, so their neighbours' counts and shares take in part of that weight.", "The remaining notes are on the crystal's structure and ground state.", "A real form can lie above another if it is made at high pressure or temperature. DFT can also misrank two forms, as r²SCAN puts rutile above anatase, and hcp Co above bcc.", "In our tests on oxides, the gap in r²SCAN with a U missed measured ones by 0.5 eV on average, and was about as often too wide as too narrow.", "r²SCAN+U can choose the wrong magnetic order, or give one to a crystal that really has none."], "caution": "The crystal's structure or ground state is in some doubt; see the notes after the results.", "structure": {"cell": {"a": 5.571, "b": 8.365, "c": 6.518}, "sites": [["Mn", "4a", 0, 0, 0], ["Cr", "4c", 0, 0.3584, 0.25], ["O", "8f", 0, 0.2457, 0.0475], ["O", "8g", 0.2502, 0.4713, 0.25]], "relaxed_in": "r²SCAN+U (U = 1.7 eV on Mn and 1 eV on Cr)", "starting_structure": "a measured one from the Crystallography Open Database"}, "values": {"filled_shells": {"Mn 3d": {"electrons_per_atom": 5.1, "centre_eV": -3.02, "lower_mark_eV": -5.7, "upper_mark_eV": -0.8}, "Cr 3d": {"electrons_per_atom": 3.9, "centre_eV": -5.31, "lower_mark_eV": -6.4, "upper_mark_eV": -2.8}, "O 2p": {"electrons_per_atom": 4.8, "centre_eV": -4.11, "lower_mark_eV": -6.1, "upper_mark_eV": -2.1}}, "shares_within_0.3_eV_of_the_valence_band_top_percent": {"O 2p": 46, "Mn 3d": 43, "Cr 3d": 7, "the rest": 3}, "shares_within_0.3_eV_of_the_conduction_band_bottom_percent": {"Cr 3d": 51, "O 2p": 38, "Mn 3d": 3, "the rest": 8}, "shares_of_the_highest_filled_state_percent": {"O 2p": 49, "Mn 3d": 44, "Cr 3d": 4, "the rest": 3}, "shares_of_the_lowest_empty_state_percent": {"Cr 3d": 57, "O 2p": 35, "the rest": 8}, "other_spins_edge_below_the_valence_band_top_eV": 1.92, "other_spins_edge_above_the_conduction_band_bottom_eV": 0.57, "top_and_bottom_have_opposite_spins": false}, "ground_state": {"method": "r²SCAN+U", "program": "our DFT code", "energy_above_hull_meV_per_atom": 68, "magnetic_order": "ferromagnetic"}, "notes_on_the_results": {"notes": ["The remaining notes are on the crystal's structure and ground state.", "Another structure of this formula, one built by analogy with a form of MnMoO₄, in space group P2/c, lies 22 meV per atom below the crystal.", "The gap depends on the magnetic order: on the k-points of the final runs in r²SCAN+U, an order with opposed spins at +1.7 meV per Mn has a gap about 0.9 eV wider than the given order's."]}, "run_times": {"this_property": ["Our DFT code, r²SCAN+U single point with density of states (12 atoms, 245 k-points, 1,296-point k-mesh for the density of states, spin-polarised): 22 s on 16 vCPUs (AMD EPYC)."]}}